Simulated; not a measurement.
{"property": "how strain changes a point defect's energies", "host": "bcc W", "formula": "W", "defect": "Fe on a site of W", "symbol": "Fe_W", "method": "Plane-wave PAW DFT, in a supercell of 128 sites with 6×6×6 k-points, Methfessel–Paxton smearing of 0.2 eV and the defect's own symmetry, at 0 K and without vibrations, dispersion or spin–orbit coupling. It started on that site and was rattled and relaxed, and no other site was searched. PBEsol relaxed the atoms to 0.005 eV/Å without strain, and to 0.01 at each strain of the series. r²SCAN and RPBE each moved the atoms again, without strain. Each method has its own lattice and elastic constants, and its cutoff's middle is 390 eV in PBEsol, 570 eV in r²SCAN and 390 eV in RPBE. Each relaxed cell was searched for lower electronic states of that symmetry. A strained one starts from the unstrained structure and magnetic order, so another form may come lower under strain. Dipoles come from the stress less the perfect supercell's, averaged over the defect's own symmetry.", "known_error": "On about 4×4×4 k-points the main method (PBEsol, or RPBE in Fe, Co and Ni) missed 63 measured volumes of solutes and vacancies in elemental metals by just over 25% of their mean size on average, with every clear sign right, which narrowly fails a mark that was set beforehand. It was worst in iron and for both vacancies that were checked, whose contractions came out about twice the measured ones. No compound was checked. The series' departures from straight lines depend on the k-mesh, and are unsure.", "definitions": "Strain and stress are positive in tension. The conventional cell's a lies along x and its b in the plane of x and y, and tensors are listed as xx, yy, zz, yz, xz and xy. The elastic dipole is minus the formation energy's slope in the strain, with the atoms' chemical potentials fixed. The relaxation volume is that energy's slope in the pressure, where 1 Å³ is 6.24 meV/GPa. It's the crystal's change of volume at a fixed number of sites. An atom's listed neighbours are only its nearest, and may leave out bonds that are over about a tenth longer. Under biaxial strain the crystal is a film on the named plane with a free face, and under uniaxial stress a bar along the named direction with free sides, both by linear elasticity.", "notes": [], "host_crystal": {"space_group": "Im-3m", "a_b_c_Å": {"PBEsol": [3.154, 3.154, 3.154], "r²SCAN": [3.169, 3.169, 3.169], "RPBE": [3.197, 3.197, 3.197]}, "volume_per_atom_Å3": {"PBEsol": 15.69, "r²SCAN": 15.91, "RPBE": 16.34}, "bulk_modulus_GPa": {"PBEsol": 322, "r²SCAN": 319, "RPBE": 293}, "elastic_constants_in_PBEsol_GPa": {"C11": 549, "C12": 209, "C44": 149}}, "structure_in_PBEsol": {"point_group_within_0.04_Å": "m-3m", "in_words": "One Fe has 8 W at 2.71 Å, and lies on a site of W, which in the perfect crystal has 8 neighbours at a mean 2.73 Å. The largest moments, in μB, are 2.24 on Fe.", "nearest_atoms_Å": ["Fe 0.00 0.00 0.00", "W 1.57 1.57 -1.57", "W -1.57 -1.57 1.57", "W -1.57 -1.57 -1.57", "W -1.57 1.57 -1.57", "W 1.57 1.57 1.57", "W 1.57 -1.57 -1.57", "W 1.57 -1.57 1.57", "W -1.57 1.57 1.57"]}, "change_in_the_cell's_moment_μB": {"PBEsol": 2.8, "r²SCAN": 3.1, "RPBE": 2.9}, "guest's_moment_μB": {"PBEsol": 2.2, "r²SCAN": 2.8, "RPBE": 2.4}, "Bader_charges_and_volumes_in_PBEsol": "Fe -0.02 e and 12.0 Å³", "elastic_dipole_eV": {"PBEsol": [-7.2, -7.2, -7.2, 0.0, 0.0, 0.0], "r²SCAN": [-6.0, -6.0, -6.0, 0.0, 0.0, 0.0], "RPBE": [-5.9, -5.9, -5.9, 0.0, 0.0, 0.0]}, "relaxation_volume_Å3": {"PBEsol": -3.6, "r²SCAN": -3.0, "RPBE": -3.3}, "slopes_of_the_formation_energy": {"meV_per_%_of_biaxial_strain": {"(1 1 0)": {"PBEsol": 84, "r²SCAN": 72, "RPBE": 70}}, "meV_per_%_of_strain_under_uniaxial_stress": {"[1 0 0]": {"PBEsol": 32, "r²SCAN": 28, "RPBE": 27}}}, "agreement_of_the_methods": "Each of the defect's volumes and slopes has 3 methods. Of the 3 that aren't close to zero, they agree on every sign, and their range is a median 16% of the largest size.", "series_in_PBEsol": {"hydrostatic_pressure": {"volume_change_%": [-1.5, 0.0, 1.5], "pressure_GPa": [5.0, 0.0, -4.67], "defect": {"change_in_formation_energy_meV": [-113, 0, 103], "mean_distance_from_Fe_to_its_8_nearest_W_Å": [2.7, 2.715, 2.73]}}, "biaxial_strain_on_(1 1 0)": {"strain_%": [-2.0, -1.0, 0.0, 1.0, 2.0], "stress_GPa": [-12.59, -5.97, 0.0, 5.35, 10.14], "volume_change_per_unit_strain": 1.17, "defect": {"change_in_formation_energy_meV": [-207, -94, 0, 74, 132], "mean_distance_from_Fe_to_its_8_nearest_W_Å": [2.691, 2.703, 2.715, 2.727, 2.739]}}, "uniaxial_stress_along_[1 0 0]": {"strain_%": [-1.0, 0.0, 1.0], "stress_GPa": [-4.45, 0.0, 4.21], "volume_change_per_unit_strain": 0.45, "defect": {"change_in_formation_energy_meV": [-39, 0, 26], "mean_distance_from_Fe_to_its_8_nearest_W_Å": [2.71, 2.715, 2.719]}}}, "run_times": ["PBEsol relaxation, in the DFT code (128 atoms): 109 s on 32 vCPUs (Intel Xeon).", "PBEsol relaxation and search for lower states of the perfect supercell, in the DFT code (128 atoms): 66 s on 32 vCPUs (AMD EPYC).", "PBEsol relaxation and search for lower states, in the DFT code (128 atoms): 148 s on 32 vCPUs (AMD EPYC).", "PBEsol relaxations and searches for lower states under strain of the perfect supercell, in the DFT code, 3 runs (128 atoms): 230 to 774 s each on 32 vCPUs (AMD EPYC).", "PBEsol relaxations and searches for lower states under strain, in the DFT code, 3 runs (128 atoms): 542 to 2,978 s each on 32 vCPUs (AMD EPYC, AMD EPYC 9755, Intel Xeon).", "r²SCAN relaxation and search for lower states of the perfect supercell, in the DFT code (128 atoms): 233 s on 32 vCPUs (AMD EPYC).", "r²SCAN relaxation and search for lower states, in the DFT code (128 atoms): 263 s on 32 vCPUs (AMD EPYC).", "RPBE relaxation and search for lower states of the perfect supercell, in the DFT code (128 atoms): 68 s on 32 vCPUs (AMD EPYC).", "RPBE relaxation and search for lower states, in the DFT code (128 atoms): 159 s on 32 vCPUs (AMD EPYC)."]}